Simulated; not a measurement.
{"formula": "K2PbHgI6", "space_group": "P1", "property": "orbital make-up of the electronic states", "method": {"name": "r²SCAN+rVV10, with Löwdin's projections of the states", "program": "our DFT code", "known_error": "In our tests on 61 crystals, our DFT code and VASP agreed within 0.05 eV on a centre and 1 point on a share nine times in ten, but another choice of orbitals often changes a share by 10 to 60% of itself, and typically moves a centre by 0.1 eV, or by 0.3 for an early metal's d and 0.7 for a metal's p."}, "notes": ["Our DFT code projects the states on free atoms' orbitals, made orthogonal by Löwdin's method, and our own script averages over energy, so counts and shares are approximate.", "A shell's centre is the mean energy of the middle 80% of its filled states, over all its element's atoms, and its marks are the means around their 10% and 90% points. Its count includes its share of the bonds, so a formally empty shell has one too.", "Energies are from the valence-band top, and states are counted down to −17 eV. A shell may have gaps between its marks, so its centre is a mean and needn't be a level. Weight in a distant band can pull a mark far out, and the centre too.", "The shares of the highest filled and the lowest empty state are means over any states that are degenerate with them. Those within 0.3 eV can differ, since a flatter band nearby can outweigh that state.", "These states are calculated without spin–orbit coupling, which would split Hg 5d, I 5p and Pb 6p.", "The remaining notes are on the crystal's structure and ground state.", "With spin–orbit coupling a gap in r²SCAN+rVV10 is usually too narrow, so it needn't be nearer the real one than the gap without."], "caution": "Some of these results are doubtful; see the notes after them.", "structure": {"cell": {"a": 7.946, "b": 8.371, "c": 8.597, "alpha": 98.37, "beta": 116.06, "gamma": 112.59}, "sites": [["K", "1a", 0, 0, 0], ["K", "1a", 0.0444, 0.5246, 0.5111], ["Pb", "1a", 0.5925, 0.8714, 0.325], ["Hg", "1a", 0.5267, 0.3125, 0.8051], ["I", "1a", 0.1138, 0.134, 0.4565], ["I", "1a", 0.1134, 0.6694, 0.179], ["I", "1a", 0.5226, 0.1558, 0.078], ["I", "1a", 0.5161, 0.64, 0.9377], ["I", "1a", 0.6934, 0.6422, 0.552], ["I", "1a", 0.7769, 0.2156, 0.7013]], "relaxed_in": "r²SCAN+rVV10", "starting_structure": "a calculated one from the Alexandria database"}, "values": {"filled_shells": {"K 3p": {"electrons_per_atom": 6.0, "centre_eV": -13.04, "lower_mark_eV": -13.1, "upper_mark_eV": -13.0}, "Pb 6s": {"electrons_per_atom": 2.0, "centre_eV": -6.84, "lower_mark_eV": -8.8, "upper_mark_eV": -1.4}, "Pb 6p": {"electrons_per_atom": 1.6, "centre_eV": null, "lower_mark_eV": null, "upper_mark_eV": -1.1}, "Hg 5d": {"electrons_per_atom": 10.0, "centre_eV": -6.24, "lower_mark_eV": -6.4, "upper_mark_eV": -5.7}, "I 5p": {"electrons_per_atom": 5.5, "centre_eV": -1.34, "lower_mark_eV": -2.9, "upper_mark_eV": -0.5}}, "shares_within_0.3_eV_of_the_valence_band_top_percent": {"I 5p": 86, "Pb 6s": 9, "Pb 6p": 2, "Hg 5d": 1, "the rest": 1}, "shares_within_0.3_eV_of_the_conduction_band_bottom_percent": {"I 5p": 38, "Pb 6p": 13, "Pb 6s": 1, "the rest": 48}, "shares_of_the_highest_filled_state_percent": {"I 5p": 84, "Pb 6s": 11, "Hg 5d": 2, "Pb 6p": 1, "the rest": 1}, "shares_of_the_lowest_empty_state_percent": {"I 5p": 36, "Pb 6p": 17, "Pb 6s": 1, "the rest": 45}}, "ground_state": {"method": "r²SCAN+rVV10", "program": "our DFT code", "energy_above_hull_meV_per_atom": 56, "magnetic_order": "none"}, "notes_on_the_results": {"notes": ["Part of Pb 6p lies far down, among the s bands, which pull its lower mark down to −11.3 eV, and can pull its centre too, which comes out at −3.11 eV, so neither is given as a value.", "The highest energy at which K 3p holds most of the states is −12.99 eV, and the next band begins 0.70 eV above that.", "The rest of the states lies in shells that aren't named, such as most elements' outer s, or in no orbital, as between the atoms. At the conduction-band bottom it is so large that the named shells are a poor description. Most metals' empty p shells aren't projected on, so their neighbours' counts and shares take in part of that weight.", "The remaining notes are on the crystal's structure and ground state.", "Spin–orbit coupling narrows the gap in r²SCAN+rVV10 little, if at all. In our tests on such compounds of Pb, Bi or Po, that gap was typically 20 to 30% narrower than HSE06's, which may itself be too wide."]}, "run_times": {"this_property": ["Our DFT code, r²SCAN+rVV10 single point with density of states (10 atoms, 4×4×4 k-mesh, 576-point k-mesh for the density of states): 2.6 min on 16 vCPUs (Intel Xeon)."]}}